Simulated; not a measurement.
{"formula": "Ca4Bi2Sb", "space_group": "I-42d", "property": "optical response and colour of a metal", "method": {"name": "r²SCAN+rVV10", "program": "dft", "known_error": "In our tests on 21 metals, its reflectance near 633 nm missed the measured one by 4 percentage points in the median, but by 19 to 28 in copper, TiN and AuAl₂, and in an earlier test by 38 in VN."}, "notes": ["The spectrum is that of independent particles, without local fields or spin–orbit coupling. The free electrons' damping isn't calculated, but taken as 0.1 eV. The transitions between bands are smeared by 0.1 eV, and their lifetimes, which would smooth peaks and dips, are left out.", "A reflectance is a flat surface's at normal incidence, and the colour is that of its mirror reflection in daylight. They and ε are means over polarisations. The film is free-standing and has that mean ε, and the sunlight is AM1.5G. The sphere is far smaller than the wavelength, and a value for a range is a mean over photon energy.", "The lowest plasmon is taken as the first energy at which ε₁ rises through zero with an ε₂ under 2, or under 5 if that zero is sharp. The strongest peak of energy loss can lie far higher. Over 8 eV ε₁ often grazes zero, so the plasmon can be many eV wide, and another zero could have counted. Its energy hasn't been tested against measurement."], "caution": "The crystal's structure or ground state is in some doubt; see the notes after the results.", "values": {"unscreened_plasma_energy_of_free_electrons_eV": 1.88, "least_unscreened_plasma_energy_over_polarisations_eV": 1.8, "polarisation_of_plasmon_and_onset": "none, as they are those of the mean ε", "lowest_plasmon_eV": 12.79, "interband_onset_eV": null, "reflectance_percent": {"450 nm": 41, "550 nm": 35, "633 nm": 28, "650 nm": 26}, "permittivity_at_633_nm": {"ε1": 10, "ε2": 1.0}, "interband_ε2": {"0.5 eV": 43, "0.75 eV": 15, "1 eV": 5.6, "1.25 eV": 5.2, "1.5 eV": 2.6, "2 eV": 1.4, "3 eV": 12, "5 eV": 8.7}, "colour_CIELAB": {"L*": 66, "a*": -4, "b*": -7, "C*": 9}, "sunlight_absorbed_by_an_opaque_piece_percent": 66, "daylight_through_a_10_nm_film_percent": 47, "width_of_hyperbolic_range_eV": 0.0, "absorption_of_a_small_sphere_in_water_um2_per_um3": {"400 to 700 nm": 8.2, "700 to 1350 nm": 10}, "mean_interband_ε2_from_800_to_2500_nm": 12}, "structure": {"cell": {"a": 9.513, "c": 9.586}, "sites": [["Ca", "16e", 0.0729, 0.1778, 0.2973], ["Bi", "8d", 0.379, 0.25, 0.125], ["Sb", "4a", 0, 0, 0]], "relaxed_in": "r²SCAN+rVV10", "starting_structure": "a guess, made by putting other elements into another crystal's structure, and relaxing or resizing it with learned potentials"}, "ground_state": {"method": "r²SCAN+rVV10", "program": "dft", "energy_above_hull_meV_per_atom": 11, "magnetic_order": "none"}, "notes_on_the_results": {"notes": ["The free electrons' plasma energy is 1.88 eV (1.9 across c and 1.8 along c). The mean ε₁ first rises through zero at 0.30 eV, but with an ε₂ of 41 that is too damped to count as a plasmon. The lowest zero that is sharp, or has little loss, is the plasmon at 12.79 eV.", "Up to 8 eV, the mean ε₂ of the transitions between bands has local peaks of 43 at 0.5 eV, 13 at 2.8 eV and 11 at 4.6 eV. It is already over 1 at 0.3 eV, the lowest energy that is looked at, so no onset is given. But it falls under 1 higher up. Counting only energies below 5 eV, it stays there longest from 1.75 eV, and that stretch ends at 1.96 eV. A clear window, in which it stays under 1 just above the plasmon, is looked for only where the plasmon lies under 5 eV.", "Between 0.5 and 5 eV, a small sphere of it in water absorbs with its most prominent peak at 1.01 eV, where its cross-section for each volume is 18 μm² per μm³ and ε is −2.3 + 5.4i for the polarisation that absorbs most. By 5 eV that cross-section has risen further, to 60. The sphere's plasmon needs ε₁ near −3.5 and a small ε₂.", "From 4.62 eV to 4.72 eV, ε₁ is negative for one polarisation and positive for another. But to count as hyperbolic it has to be larger in size than ε₂ in both, and no such range is 0.05 eV wide. Within that stretch it comes nearest at 4.68 eV, where ε is 0.75 + 11i across c and −0.70 + 11i along c.", "The remaining notes are on the crystal's structure and ground state.", "Spin–orbit coupling takes the ground state's density of states at the Fermi level from 0.68 to 0.43 per eV per atom. So large a change may come from a sharp peak, and is then unreliable."]}, "run_times": {"this_property": ["r²SCAN+rVV10 single point with independent-particle optics (14 atoms, 192 k-points, 48-point k-mesh for the optics, 243 bands, k·p interpolation between the k-points): 48 s on 16 vCPUs (AMD EPYC)."]}}